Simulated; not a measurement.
{"formula": "FePS3", "space_group": "C2/m", "property": "the gap and the moments in a hybrid functional", "method": {"name": "a hybrid functional, starting from the crystal as relaxed in r²SCAN+rVV10", "program": "dft", "settings": {"hybrid": "r2SCANh"}, "run_in": "r²SCANh", "as_run": ["The DFT code calculated the crystal as relaxed in r²SCAN+rVV10, with no atom moved and in its magnetic order, in r²SCANh, which has 10% exact exchange at every range, with the rest of exchange and correlation from r²SCAN."], "in_general": "Bands and any moments are made self-consistent in the hybrid from the ground state's magnetic order, with atoms held and without spin–orbit coupling. The less a crystal screens, the more exact exchange it needs. In our tests against 125 nonmagnetic solids' measured gaps, HSE06 was mostly nearer where PBE0 gave under 5 eV, which averaged 0.5 too wide. PBE0 was nearer above. Beyond 6.5 eV both fell short. The DFT code gives the levels and the moments, and our own scripts find the band edges among them."}, "notes": ["The DFT code calculated the crystal as relaxed in r²SCAN+rVV10, with no atom moved and in its magnetic order, in r²SCANh, which has 10% exact exchange at every range, with the rest of exchange and correlation from r²SCAN."], "structure": {"cell": {"a": 5.864, "b": 10.304, "c": 6.692, "beta": 107.13}, "sites": [["Fe", "4g", 0, 0.1762, 0], ["P", "4i", 0.4473, 0, 0.8291], ["S", "4i", 0.2381, 0, 0.2394], ["S", "8j", 0.2467, 0.3336, 0.2481]], "relaxed_in": "r²SCAN+rVV10", "starting_structure": "a measured one from the Crystallography Open Database"}, "values": {"band_gap_by_r²SCANh_in_eV": 1.99}, "notes_on_the_results": {"notes": ["Band gap (r²SCANh): 1.99 eV, indirect. The least direct gap is 2.11 eV. That is in the zone of the magnetic cell, which is twice as large as the crystal's primitive cell and folds its bands. r²SCAN+rVV10's own gap is 0.59 eV, and direct.", "Moments in r²SCANh: Fe 3.50 (3.43 before) μB, with a net moment of 0.00 μB per formula unit."]}, "run_times": {"this_calculation": ["r²SCANh single point (20 atoms, 18 k-points, spin-polarised): 3.6 min on 16 vCPUs (AMD EPYC).", "r²SCANh single point with band energies (20 atoms, 18 k-points, bands at 9 k-points, spin-polarised): 9.1 min on 16 vCPUs (Intel Xeon).", "Together these used 3.4 vCPU-hours."]}}